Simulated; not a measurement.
{"material": "amorphous Hf₅₇Zr₂₃Ta₁₅Si₅ oxide", "family": "amorphous high-κ oxides", "design": {"base": "Hf", "second": "Zr", "second_percent": 23, "third": "Si", "third_percent": 5, "fourth": "Ta", "fourth_percent": 15, "nitrogen": 0}, "nominal_atomic_percent": {"Hf": 18.54, "O": 67.48, "Si": 1.63, "Ta": 4.88, "Zr": 7.48}, "method": "One cell of this glass, which learned potentials quenched from the melt and DFT then relaxed. One cell's values scatter about the glass's. Springs kept the hot anions from pairing. So fast a quench leaves more disorder than a real glass has, and the composition may really crystallise or unmix. VASP then calculated the cells in r²SCAN+rVV10 at one k-point, without spin. A learned potential proposes how the ions follow a strain or a field, and directions in which it slides are pinned. That can leave one cell's modulus a fifth too high. The moduli are Voigt's averages, an upper bound. Neighbours are counted within 1.32 times the cation's usual distance to its three nearest anions, and their means are over the cations. The mean bond length averages each kind of bond's median. The formation energy is from the elements' crystals and molecules, with no correction. The electrons' responses are plain r²SCAN's. The spectrum is of independent electrons on a finer mesh, with the empty bands raised by HSE06's shift. Tauc's line is fitted where α is 30,000 to 200,000 per cm, and no gap is given where it ends well below the cells' lowest transitions. The index is at 633 nm, from ε∞ in a finite field, with that spectrum's dispersion.", "check_against_measurements": {"summary": "Against measurements on dense films and bulk glasses of oxides and oxynitrides, this method's mean error, and its root-mean-square error in a change, were: density 1% low and 5% (45 cases); Young's modulus 18% low and 21% (29 cases); index 1% high and 3% (34 cases); dielectric constant κ 3% low and 37% (76 cases); Tauc gap 13% low and 23% (31 cases, and 1 with no value). Over amorphous materials of all sorts, they were 1% high and 2% for 50 bond lengths, and 1% high and 13% for 53 coordination numbers. No formation energy or thermal conductivity was compared.", "properties": {"density": {"bar": "met", "least_change_taken_as_resolved": "12%"}, "Young's modulus": {"bar": "missed, with an error in a change of 21% (23% among films), against a bar of 11% and 64% for predicting no change", "least_change_taken_as_resolved": "26%"}, "refractive index": {"bar": "missed, with an error in a change of 4.1% among films, against a bar of 3.5% and 19% for predicting no change", "least_change_taken_as_resolved": "7%"}, "dielectric constant κ": {"bar": "missed, with an error in a change of 37% (45% among films), against a bar of 15% and 90% for predicting no change", "least_change_taken_as_resolved": "57%"}, "Tauc gap": {"bar": "missed, with an error in a change of 23%, against a bar of 9% and 39% for predicting no change", "least_change_taken_as_resolved": "26%"}, "mean bond length": {"bar": "missed, with an error in a change of 2.7% among films, against a bar of 2% and 22% for predicting no change", "least_change_taken_as_resolved": "4%"}, "mean coordination number": {"bar": "missed, with an error in a change of 13% (15% among films), against a bar of 10% and 69% for predicting no change", "least_change_taken_as_resolved": "17%"}}}, "atoms_in_the_cell": {"Hf": 19, "O": 68, "Si": 2, "Ta": 4, "Zr": 8}, "density_g_per_cm3": 8.125, "youngs_modulus_gpa": 136.52, "mean_coordination": 6.303, "mean_bond_length_angstrom": 2.092, "formation_energy_ev_per_atom": -3.572, "static_dielectric_constant": 20.592, "refractive_index": 2.12, "tauc_gap_ev": 4.907, "bulk_modulus_gpa": 116.755, "shear_modulus_gpa": 52.302, "electronic_dielectric_constant": 4.352, "hse06_gap_between_levels_at_gamma_ev": 4.499, "failures": [], "structure_from_the_learned_potential": {"cubic_cell_side_angstrom": 10.765, "positions_angstrom": {"Hf": [[2.177, 6.976, 7.26], [10.552, 5.089, 10.68], [5.553, 3.91, 3.688], [1.529, 7.138, 1.99], [1.244, 1.156, 3.073], [5.435, 0.194, 8.58], [0.99, 8.721, 9.887], [7.336, 5.692, 0.724], [10.048, 4.707, 7.069], [8.144, 7.501, 8.927], [9.032, 4.667, 3.509], [4.876, 7.627, 4.352], [1.592, 0.892, 7.272], [7.008, 5.977, 6.078], [8.226, 2.525, 9.564], [4.114, 0.772, 5.434], [1.84, 3.688, 4.99], [5.631, 1.771, 1.142], [2.698, 3.779, 1.883]], "O": [[6.539, 1.989, 8.404], [9.841, 3.199, 10.424], [9.18, 5.094, 1.459], [10.506, 1.108, 1.603], [2.815, 1.856, 4.269], [1.114, 9.763, 8.015], [10.26, 0.519, 4.009], [0.436, 6.995, 0.23], [1.578, 10.653, 10.374], [5.82, 7.709, 2.653], [8.516, 8.891, 7.399], [5.228, 10.684, 1.827], [1.103, 3.26, 3.077], [8.739, 6.167, 7.224], [3.656, 0.52, 7.415], [10.707, 6.236, 3.107], [2.619, 5.662, 1.46], [1.2, 2.161, 8.728], [1.649, 5.158, 6.55], [3.304, 7.819, 5.881], [10.415, 4.485, 5.128], [9.601, 8.996, 9.824], [8.369, 1.266, 5.547], [8.824, 3.224, 7.628], [6.538, 2.077, 2.941], [2.759, 7.882, 9.097], [9.366, 9.041, 5.136], [0.624, 8.657, 3.307], [4.561, 0.761, 10.296], [0.424, 2.169, 5.833], [3.394, 4.361, 3.852], [0.874, 8.035, 5.748], [4.309, 9.711, 4.592], [2.443, 10.286, 2.856], [8.513, 7.974, 2.29], [6.958, 4.077, 10.266], [7.397, 10.208, 3.551], [9.474, 0.829, 9.69], [8.373, 10.225, 1.062], [7.198, 7.693, 0.003], [1.451, 3.75, 0.173], [6.33, 6.75, 8.278], [4.686, 3.425, 1.78], [5.278, 2.515, 5.25], [0.488, 4.878, 8.717], [3.661, 5.761, 8.228], [4.736, 8.774, 0.184], [5.133, 9.006, 8.294], [5.257, 6.033, 10.525], [6.094, 0.339, 6.422], [6.937, 4.941, 2.558], [2.199, 8.621, 0.816], [6.486, 8.025, 5.595], [0.23, 7.509, 8.123], [3.97, 3.376, 9.388], [8.83, 5.898, 9.858], [7.487, 4.119, 5.031], [7.204, 10.202, 9.501], [10.317, 0.161, 6.739], [6.262, 4.387, 7.192], [1.998, 10.603, 5.486], [7.518, 1.757, 0.59], [9.127, 2.775, 3.207], [5.4, 5.743, 4.82], [2.686, 2.808, 6.705], [2.42, 1.62, 1.341], [8.494, 6.461, 4.584], [3.04, 7.612, 3.363]], "Si": [[8.66, 10.291, 10.221], [9.978, 1.14, 5.468]], "Ta": [[9.622, 7.741, 3.673], [10.38, 8.956, 6.937], [4.67, 7.628, 9.462], [2.217, 8.994, 4.481]], "Zr": [[5.406, 4.644, 8.997], [3.278, 10.337, 0.906], [0.652, 1.778, 10.72], [6.617, 9.057, 1.534], [7.398, 9.81, 5.483], [6.949, 2.546, 6.421], [8.443, 1.097, 2.553], [2.348, 3.898, 8.39]]}}, "structure_relaxed_by_dft": {"cubic_cell_side_angstrom": 10.697, "positions_angstrom": {"Hf": [[2.205, 6.966, 7.246], [10.476, 5.016, 10.605], [5.509, 3.912, 3.684], [1.486, 7.108, 1.96], [1.195, 1.205, 3.056], [5.358, 0.282, 8.513], [1.011, 8.66, 9.8], [7.347, 5.748, 0.806], [9.981, 4.56, 7.042], [8.104, 7.414, 8.804], [9.006, 4.581, 3.501], [4.805, 7.595, 4.331], [1.553, 0.863, 7.277], [6.931, 5.942, 6.056], [8.126, 2.32, 9.505], [4.041, 0.82, 5.417], [1.858, 3.698, 4.962], [5.662, 1.787, 1.174], [2.691, 3.776, 1.863]], "O": [[6.304, 2.193, 8.377], [9.752, 3.181, 10.167], [9.162, 4.87, 1.459], [10.404, 1.163, 1.604], [2.801, 1.891, 4.178], [1.132, 9.634, 7.916], [10.232, 0.428, 4.018], [0.43, 6.936, 0.198], [1.63, 10.627, 10.209], [5.737, 7.597, 2.611], [8.392, 8.85, 7.311], [5.202, 10.636, 1.857], [1.071, 3.313, 3.053], [8.695, 6.043, 7.175], [3.604, 0.473, 7.424], [10.57, 6.223, 3.06], [2.622, 5.66, 1.426], [1.182, 2.221, 8.645], [1.782, 5.134, 6.508], [3.301, 7.814, 5.859], [10.404, 4.531, 5.115], [9.506, 8.905, 9.688], [8.272, 1.166, 5.514], [8.71, 3.085, 7.554], [6.528, 2.02, 2.986], [2.804, 7.893, 9.055], [9.277, 8.903, 5.077], [0.523, 8.609, 3.256], [4.577, 0.786, 10.282], [0.376, 2.189, 5.818], [3.375, 4.387, 3.815], [0.891, 7.993, 5.691], [4.273, 9.699, 4.542], [2.369, 10.245, 2.841], [8.31, 7.562, 2.004], [6.989, 3.976, 10.278], [7.436, 9.962, 3.495], [9.618, 0.783, 9.718], [8.314, 10.062, 1.038], [6.973, 7.818, 10.465], [1.416, 3.746, 0.18], [6.31, 6.631, 8.169], [4.682, 3.411, 1.794], [5.203, 2.533, 5.205], [0.505, 4.877, 8.625], [3.701, 5.776, 8.261], [4.622, 8.693, 0.277], [5.305, 8.986, 8.383], [5.349, 5.946, 10.509], [6.022, 0.388, 6.407], [6.944, 4.882, 2.573], [2.101, 8.635, 0.836], [6.4, 7.97, 5.586], [0.208, 7.433, 8.058], [3.927, 3.368, 9.407], [8.745, 5.914, 9.891], [7.452, 4.092, 5.018], [7.319, 10.671, 9.335], [10.239, 0.139, 6.705], [6.129, 4.367, 7.08], [1.997, 10.604, 5.456], [7.582, 1.733, 0.709], [9.126, 2.656, 3.43], [5.353, 5.717, 4.771], [2.703, 2.721, 6.638], [2.388, 1.635, 1.335], [8.405, 6.428, 4.507], [2.974, 7.587, 3.346]], "Si": [[8.67, 10.235, 10.156], [9.889, 1.133, 5.428]], "Ta": [[9.416, 7.689, 3.501], [10.298, 8.861, 6.852], [4.757, 7.538, 9.451], [2.155, 8.984, 4.426]], "Zr": [[5.478, 4.499, 8.984], [3.251, 10.31, 0.909], [0.645, 1.773, 10.619], [6.494, 8.988, 1.514], [7.336, 9.729, 5.497], [6.881, 2.541, 6.377], [8.415, 1.048, 2.588], [2.38, 3.901, 8.318]]}}, "run_times": ["melt and quench on the learned potential PET-MAD-S 1.6 (with VASP's single points, to correct its pressure), 6 runs (99 to 102 atoms): 4,873 to 5,594 s each on 4 vCPUs (AMD EPYC).", "r²SCAN+rVV10 relaxation in VASP, 6 runs (99 to 102 atoms): 258 to 950 s each on 16 vCPUs (AMD EPYC, Intel Xeon).", "r²SCAN response to a field in VASP, 4 runs (99 to 101 atoms): 1,761 to 1,991 s each on 16 vCPUs (AMD EPYC).", "r²SCAN+rVV10 force constants in VASP, 4 runs (99 to 101 atoms): 506 to 802 s each on 16 vCPUs (AMD EPYC, Intel Xeon).", "r²SCAN+rVV10 elastic constants in VASP, 5 runs (99 to 102 atoms): 724 to 1,713 s each on 16 vCPUs (AMD EPYC, Intel Xeon).", "HSE06 levels in VASP, 4 runs (99 to 101 atoms): 210 to 270 s each on 16 vCPUs (AMD EPYC).", "r²SCAN optical spectrum in VASP, 4 runs (99 to 101 atoms): 507 to 864 s each on 16 vCPUs (AMD EPYC, Intel Xeon).", "r²SCAN+rVV10 elastic constants in VASP, with no result: 1,006 s on 16 vCPUs (AMD EPYC)."]}